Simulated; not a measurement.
{"property": "hyperfine couplings of a paramagnetic defect, as ESR and ENDOR would see them", "host": "bixbyite In₂O₃", "formula": "In2O3", "defect": "Ag on a site of In", "symbol": "Ag_In", "charge": -1, "spin_S": "1/2", "lies_on": "site 2 of In's 2 kinds (6 O at a mean 2.19 Å in the crystal)", "method": "Every coupling is calculated by DFT, and not measured, in the plane-wave PAW program VASP 6.6.1 (a patched build), with the tensors as in Szász, Hornos, Marsman and Gali (Phys. Rev. B 88, 075202). Each is under its method's name: the screened hybrid HSE06; DD-PBE0, an unscreened hybrid with a share of 1/ε∞ = 0.232 of exact exchange (with ε∞ from r²SCAN in our DFT code); the meta-GGA r²SCAN; or the GGA PBEsol. With less exact exchange a trapped carrier tends to spread further. The cell has 160 sites, on r²SCAN's lattice from our DFT code, with one mean-value k-point, a cutoff of 400 eV and the PAW files Ag_sv_GW, In_d and O. The starting structure and the spin came from an earlier search over sites, shapes and spins, in r²SCAN and HSE06 in our DFT code. HSE06 relaxed it at that spin, aiming at forces under 0.05 eV/Å. Each method was then made self-consistent at that one structure and spin, from HSE06's orbitals. To show the one k-point's error, which is probably smaller in the hybrids, PBEsol was also run on a 2×2×2 Monkhorst–Pack mesh. The contact term includes VASP's perturbative term for the core's polarisation at Ag and O, which VASP finds with a GGA's potential in every method. It leaves out the frozen core's polarisation at In. The calculation is scalar-relativistic, with no spin–orbit coupling, and so has no g shift and no orbital term. It has no vibrations either. Nuclear spins, moments and abundances are from EasySpin's table, after Stone (IAEA INDC(NDS)-0658 and 0650).", "lab_check": "For transition-metal guests' own nuclei, the method missed its check against 28 measured couplings: HSE06's median error in a coupling's size was 39%, with 8 within 30%. DD-PBE0's was 39%, r²SCAN's 51% and PBEsol's 48%. Even the 16 d³ and d⁵ ions of V to Fe, which have little orbital moment, were all too small in size in HSE06, by 30 to 57%. The 5 d⁷ and d⁸ ions of Co, Ni and Cu, whose orbital term is left out, were all too large, by 15 to 216%. For nuclei other than transition-metal guests' own, the method passed its check against 73 measured couplings of 45 centres: HSE06's median error in a coupling's size was 7%, with 65 within 30%. DD-PBE0's was 7%, r²SCAN's 10% and PBEsol's 19%. HSE06's median error in 16 measured quadrupole couplings' sizes was 8%, and 58 of 71 centres had the point group of their source's model. Signs weren't checked, and many of the measured values were read from abstracts or from others' tables. Another 8 measured centres have no finished calculation.", "known_error": "In tests in HSE06 on a few centres, the largest coupling of the atom with the most spin changed by up to 7% in a cell twice as large (5 centres, in SiC, AlN, Si₃N₄ and HfO₂), by up to 3% with a higher cutoff and finer grids (9 centres), and by under 1% when relaxed further (10). In the first two of those tests, weaker couplings changed by up to 11% and 6%. All of those were at the Γ point. For five more centres in smaller cells of InGaZnO₄, In₂O₃ and ZnO, three of them at a mean-value point, the higher cutoff and finer grids changed none by over 4%. In narrower gaps the spin reaches further, and the errors are larger: for Se⁺ in Si, in PBEsol, 512 sites on a mesh changed the nearest Si's coupling by about 20%, and a weaker one by over a factor of two. Each PAW file was tested on a few small radicals or free ions, against all-electron X2C in PySCF in the same functional, with the coupling's operator by our own code. Each isotope below has VASP's error in a for the worst test with s-like spin, and for the worst with pure p or d spin, whose a comes from polarisation alone, where there was such a test. Those errors are percentages of the all-electron HSE06 value, and a positive one lies on the side away from zero. With p or d spin, much of r²SCAN's and PBEsol's difference from HSE06 in a is this error in the core's treatment, so b and the atoms' spins compare the functionals more fairly. The field gradients weren't tested in that way. Quadrupole couplings of B, Zn, Ga, Ge and In may be somewhat off. Searching 47 defects again, with three times the random moves, found a state that was over 0.1 eV lower at 5 of their 154 stable charges (3%), all in oxides.", "definitions": "Couplings are for H = S·A·I, with the state's whole spin S, and include the sign of the isotope's magnetic moment. The isotropic part a is the contact term. The axial part b is half of the dipolar principal value of largest size, so an axial tensor has a + 2b along its axis and a − b across it. At g = 2, 28.0 MHz splits a line by 1 mT. Vzz is the electric field gradient's principal value of largest size, and η is |Vxx − Vyy|/|Vzz|. In the methods other than HSE06, b and Vzz are from the principal values whose axes lie nearest to HSE06's. An atom's spin is the net spin, in electrons, of all the space that is nearer to it than to any other atom, so a vacancy's is shared among its neighbours. The parts by angular momentum are those within its PAW sphere, which misses much of a diffuse orbital and can take in some of a neighbour's. Places are in Å from the defect's middle. They and the axes are in the Cartesian frame of the primitive cell below. A small v is a vacancy.", "notes": ["Spin lies in the d shell of Ag. Except in high-spin d⁵ and octahedral d³, the missing orbital term can change its couplings by up to a factor of three, or even their sign."], "structure_in_HSE06": {"in_words": "One Ag lies on a 6-fold site of In, with 6 O at 2.12 to 2.52 Å.", "atoms_as_element_x_y_z_spin": ["Ag 0.00 0.00 0.00 0.51", "O -1.01 1.15 1.47 0.14", "O 1.01 -1.15 1.47 0.14", "O 1.41 -1.19 -1.34 0.10", "O -1.41 1.19 -1.34 0.10", "O 1.48 1.74 -1.05 0.00", "O -1.48 -1.75 -1.05 0.00"]}, "spin_on_all_atoms_by_element": {"HSE06": {"Ag": 0.51, "In": -0.01, "O": 0.49}, "DD-PBE0": {"Ag": 0.51, "In": -0.01, "O": 0.5}, "r²SCAN": {"Ag": 0.47, "In": 0.0, "O": 0.54}, "PBEsol": {"Ag": 0.43, "In": 0.01, "O": 0.56}, "PBEsol on the mesh": {"Ag": 0.43, "In": 0.01, "O": 0.56}}, "isotopes": {"¹⁰⁷Ag": {"I": "1/2", "γ/2π_MHz/T": -1.731, "natural_abundance_percent": 51.839, "tests_on_radicals": {"with pure d spin": {"all_electron_a_in_HSE06_MHz": 108, "VASP's_error_percent": {"HSE06": 2}}, "with s-like spin": {"all_electron_a_in_HSE06_MHz": -1759, "VASP's_error_percent": {"HSE06": 1, "r²SCAN": 1, "PBEsol": 0}}, "VASP's_error_in_b_in_HSE06_percent": 1}}, "¹⁷O": {"I": "5/2", "γ/2π_MHz/T": -5.774, "Q_barn": -0.0256, "natural_abundance_percent": 0.038, "tests_on_radicals": {"with s-like spin": {"all_electron_a_in_HSE06_MHz": -275, "VASP's_error_percent": {"HSE06": 3, "r²SCAN": 15, "PBEsol": 6}}, "with pure p spin": {"all_electron_a_in_HSE06_MHz": -58.8, "VASP's_error_percent": {"HSE06": 5, "r²SCAN": 69, "PBEsol": 19}}, "VASP's_error_in_b_in_HSE06_percent": 2}}, "¹¹⁵In": {"I": "9/2", "γ/2π_MHz/T": 9.386, "Q_barn": 0.77, "natural_abundance_percent": 95.71, "tests_on_radicals": {"with s-like spin": {"all_electron_a_in_HSE06_MHz": 3007, "VASP's_error_percent": {"HSE06": -3, "r²SCAN": 0, "PBEsol": 1}}, "with pure p spin": {"all_electron_a_in_HSE06_MHz": -489, "VASP's_error_percent": {"HSE06": -3, "r²SCAN": 2, "PBEsol": -2}}, "VASP's_error_in_b_in_HSE06_percent": 0}}}, "about_the_shells": "No symmetry was imposed on the runs. The approximate point group has those of the crystal's operations that keep the nearby atoms within 0.07 Å (0.2 Å in a flexible network, if its bonds match), and the main spins and their couplings within 15%, in HSE06 or on a mesh if one was run. Spins and tensors are averaged over it, since the supercell and its k-point often have less symmetry than the defect. Where they split like nuclei by more than that, the group found is too low. A shell is the nuclei of one element that lie about as far from the defect's middle and whose principal values match within about 5% of the largest, by symmetry or by chance. Its values are their mean, and its place, neighbours and axis are those of one of them. Only the defect's own atoms, those with the most spin and the most strongly coupled are given, and none that lies nearly as close to the defect's image in the next cell. The values are for one frozen structure, whose spin can be gathered on fewer atoms than ESR finds. A real centre that hops or tunnels between like distortions shows their average, and one on another of the host's sites may differ.", "approximate_point_group": "C2", "shells": [{"nucleus": "¹⁰⁷Ag", "count": 1, "role": "the defect's own and the one with the most spin in HSE06", "place_Å": "0.00 0.00 0.00", "neighbours": "6 O at 2.12 to 2.52 Å", "spin_on_each_atom": {"HSE06": 0.512, "DD-PBE0": 0.508, "r²SCAN": 0.465, "PBEsol": 0.43, "PBEsol on the mesh": 0.431}, "spin_in_its_sphere_in_HSE06": {"s": -0.006, "p": -0.004, "d": 0.536}, "isotropic_a_MHz": {"HSE06": 127, "DD-PBE0": 124, "r²SCAN": 115, "PBEsol": 65.8, "PBEsol on the mesh": 66.2}, "core's_part_of_a_in_HSE06_MHz": 21.1, "axial_b_MHz": {"HSE06": 34.6, "DD-PBE0": 34.4, "r²SCAN": 30.6, "PBEsol": 29.3, "PBEsol on the mesh": 29.4}, "principal_values_in_HSE06_MHz": [196, 93.2, 91.9], "axis_of_b_in_HSE06": "0.72 0.69 0.00"}, {"nucleus": "¹⁷O", "count": 2, "place_Å": "-1.01 1.15 1.47", "from_the_nearest_atom_with_the_most_spin_Å": 2.12, "neighbours": "1 Ag at 2.12 Å and 3 In at 2.15 to 2.20 Å", "spin_on_each_atom": {"HSE06": 0.135, "DD-PBE0": 0.135, "r²SCAN": 0.141, "PBEsol": 0.138, "PBEsol on the mesh": 0.138}, "spin_in_its_sphere_in_HSE06": {"s": 0.008, "p": 0.119}, "isotropic_a_MHz": {"HSE06": -61.4, "DD-PBE0": -60.5, "r²SCAN": -64.0, "PBEsol": -50.9, "PBEsol on the mesh": -50.9}, "core's_part_of_a_in_HSE06_MHz": 19.2, "axial_b_MHz": {"HSE06": -22.8, "DD-PBE0": -22.8, "r²SCAN": -23.3, "PBEsol": -21.7, "PBEsol on the mesh": -21.7}, "principal_values_in_HSE06_MHz": [-107, -38.6, -38.5], "axis_of_b_in_HSE06": "-0.49 0.60 0.63", "quadrupole_coupling_eQVzz/h_MHz": {"HSE06": -1.94, "DD-PBE0": -1.93, "r²SCAN": -1.91, "PBEsol": -1.99, "PBEsol on the mesh": -1.99}, "η_in_HSE06": 0.94}, {"nucleus": "¹⁷O", "count": 2, "place_Å": "-1.41 1.19 -1.34", "from_the_nearest_atom_with_the_most_spin_Å": 2.29, "neighbours": "3 In at 2.13 to 2.18 Å and 1 Ag at 2.29 Å", "spin_on_each_atom": {"HSE06": 0.099, "DD-PBE0": 0.1, "r²SCAN": 0.109, "PBEsol": 0.113, "PBEsol on the mesh": 0.113}, "spin_in_its_sphere_in_HSE06": {"s": 0.005, "p": 0.087}, "isotropic_a_MHz": {"HSE06": -35.5, "DD-PBE0": -34.9, "r²SCAN": -38.9, "PBEsol": -29.1, "PBEsol on the mesh": -29.1}, "core's_part_of_a_in_HSE06_MHz": 14.3, "axial_b_MHz": {"HSE06": -16.9, "DD-PBE0": -16.9, "r²SCAN": -17.8, "PBEsol": -17.5, "PBEsol on the mesh": -17.6}, "principal_values_in_HSE06_MHz": [-69.2, -18.7, -18.6], "axis_of_b_in_HSE06": "0.65 -0.53 0.54", "quadrupole_coupling_eQVzz/h_MHz": {"HSE06": 1.07, "DD-PBE0": 1.06, "r²SCAN": 0.88, "PBEsol": 0.79, "PBEsol on the mesh": 0.78}, "η_in_HSE06": 0.63}, {"nucleus": "¹¹⁵In", "count": 2, "place_Å": "2.18 -2.52 0.21", "from_the_nearest_atom_with_the_most_spin_Å": 3.34, "neighbours": "6 O at 2.15 to 2.23 Å", "spin_on_each_atom": {"HSE06": -0.002, "DD-PBE0": -0.002, "r²SCAN": -0.002, "PBEsol": -0.001, "PBEsol on the mesh": -0.001}, "spin_in_its_sphere_in_HSE06": {"s": -0.002, "p": -0.001}, "isotropic_a_MHz": {"HSE06": -47.8, "DD-PBE0": -47.0, "r²SCAN": -52.2, "PBEsol": -47.2, "PBEsol on the mesh": -47.6}, "axial_b_MHz": {"HSE06": 0.61, "DD-PBE0": 0.64, "r²SCAN": 0.72, "PBEsol": 1.07, "PBEsol on the mesh": 1.07}, "principal_values_in_HSE06_MHz": [-48.8, -47.9, -46.6], "axis_of_b_in_HSE06": "-0.21 -0.07 0.98", "quadrupole_coupling_eQVzz/h_MHz": {"HSE06": -101, "DD-PBE0": -101, "r²SCAN": -96.8, "PBEsol": -99.8, "PBEsol on the mesh": -99.9}, "η_in_HSE06": 0.89}, {"nucleus": "¹¹⁵In", "count": 2, "place_Å": "-2.51 -0.36 -2.31", "from_the_nearest_atom_with_the_most_spin_Å": 3.43, "neighbours": "6 O at 2.13 to 2.25 Å", "spin_on_each_atom": {"HSE06": -0.001, "DD-PBE0": -0.001, "r²SCAN": -0.001, "PBEsol": 0.0, "PBEsol on the mesh": 0.0}, "spin_in_its_sphere_in_HSE06": {"s": -0.001, "p": -0.001}, "isotropic_a_MHz": {"HSE06": -20.2, "DD-PBE0": -19.8, "r²SCAN": -22.6, "PBEsol": -19.3, "PBEsol on the mesh": -19.5}, "axial_b_MHz": {"HSE06": 0.28, "DD-PBE0": 0.28, "r²SCAN": 0.32, "PBEsol": 0.3, "PBEsol on the mesh": 0.3}, "principal_values_in_HSE06_MHz": [-20.6, -20.3, -19.6], "axis_of_b_in_HSE06": "0.68 -0.52 0.52", "quadrupole_coupling_eQVzz/h_MHz": {"HSE06": 161, "DD-PBE0": 160, "r²SCAN": 154, "PBEsol": 154, "PBEsol on the mesh": 154}, "η_in_HSE06": 0.72}, {"nucleus": "¹¹⁵In", "count": 2, "place_Å": "-2.55 0.34 2.76", "from_the_nearest_atom_with_the_most_spin_Å": 3.77, "neighbours": "6 O at 2.14 to 2.24 Å", "spin_on_each_atom": {"HSE06": 0.0, "DD-PBE0": 0.001, "r²SCAN": 0.001, "PBEsol": 0.002, "PBEsol on the mesh": 0.002}, "spin_in_its_sphere_in_HSE06": {"s": -0.001, "d": 0.001}, "isotropic_a_MHz": {"HSE06": -17.1, "DD-PBE0": -16.3, "r²SCAN": -15.5, "PBEsol": -4.89, "PBEsol on the mesh": -4.78}, "axial_b_MHz": {"HSE06": 1.52, "DD-PBE0": 1.56, "r²SCAN": 1.62, "PBEsol": 2.0, "PBEsol on the mesh": 1.99}, "principal_values_in_HSE06_MHz": [-18.8, -18.5, -14.1], "axis_of_b_in_HSE06": "0.56 0.71 -0.43", "quadrupole_coupling_eQVzz/h_MHz": {"HSE06": 84.5, "DD-PBE0": 84.4, "r²SCAN": 81.4, "PBEsol": 83.6, "PBEsol on the mesh": 83.6}, "η_in_HSE06": 0.94}, {"nucleus": "¹¹⁵In", "count": 2, "place_Å": "0.00 2.52 -2.32", "from_the_nearest_atom_with_the_most_spin_Å": 3.43, "neighbours": "6 O at 2.09 to 2.22 Å", "spin_on_each_atom": {"HSE06": -0.001, "DD-PBE0": -0.001, "r²SCAN": -0.001, "PBEsol": 0.0, "PBEsol on the mesh": 0.0}, "spin_in_its_sphere_in_HSE06": {"s": -0.001, "p": -0.001}, "isotropic_a_MHz": {"HSE06": -17.9, "DD-PBE0": -17.7, "r²SCAN": -20.8, "PBEsol": -18.6, "PBEsol on the mesh": -18.9}, "axial_b_MHz": {"HSE06": 0.36, "DD-PBE0": 0.35, "r²SCAN": 0.4, "PBEsol": 0.38, "PBEsol on the mesh": 0.38}, "principal_values_in_HSE06_MHz": [-18.6, -18.0, -17.2], "axis_of_b_in_HSE06": "0.55 -0.45 0.70", "quadrupole_coupling_eQVzz/h_MHz": {"HSE06": 151, "DD-PBE0": 151, "r²SCAN": 142, "PBEsol": 145, "PBEsol on the mesh": 145}, "η_in_HSE06": 0.62}, {"nucleus": "¹¹⁵In", "count": 2, "place_Å": "0.00 -2.54 2.76", "from_the_nearest_atom_with_the_most_spin_Å": 3.75, "neighbours": "6 O at 2.15 to 2.19 Å", "spin_on_each_atom": {"HSE06": 0.001, "DD-PBE0": 0.001, "r²SCAN": 0.001, "PBEsol": 0.002, "PBEsol on the mesh": 0.002}, "spin_in_its_sphere_in_HSE06": {"d": 0.001}, "isotropic_a_MHz": {"HSE06": -14.2, "DD-PBE0": -13.2, "r²SCAN": -11.2, "PBEsol": 3.37, "PBEsol on the mesh": 2.89}, "axial_b_MHz": {"HSE06": 1.59, "DD-PBE0": 1.63, "r²SCAN": 1.66, "PBEsol": 1.97, "PBEsol on the mesh": 1.98}, "principal_values_in_HSE06_MHz": [-16.0, -15.6, -11.0], "axis_of_b_in_HSE06": "0.72 0.52 -0.46", "quadrupole_coupling_eQVzz/h_MHz": {"HSE06": 164, "DD-PBE0": 164, "r²SCAN": 154, "PBEsol": 158, "PBEsol on the mesh": 158}, "η_in_HSE06": 0.25}], "agreement_between_methods": {"about": "Each is against HSE06. The overlap is 1 − Σ|s − s′|/Σ(|s| + |s′|) over all atoms, and is 1 where their spins are the same. The counts and the mean are over the shells above that have a principal value of 5 MHz or more in HSE06, and the mean is of the changes' sizes, in the principal value whose axis lies nearest to that of HSE06's largest. DD-PBE0 has nearly HSE06's share of exact exchange in this host, so their agreement is little test.", "DD-PBE0": {"overlap_of_the_atoms'_spins": 1.0, "shells_with_the_same_sign_of_a": "8 of 8", "same_strongest_shell": true, "mean_change_in_the_largest_principal_value_percent": 2}, "r²SCAN": {"overlap_of_the_atoms'_spins": 0.95, "shells_with_the_same_sign_of_a": "8 of 8", "same_strongest_shell": true, "mean_change_in_the_largest_principal_value_percent": 11}, "PBEsol": {"overlap_of_the_atoms'_spins": 0.92, "shells_with_the_same_sign_of_a": "7 of 8", "same_strongest_shell": true, "mean_change_in_the_largest_principal_value_percent": 29}}, "host_crystal": {"space_group": "Ia-3", "primitive_cell_Å": ["5.0785 5.0785 5.0785", "5.0785 -5.0785 -5.0785", "-5.0785 5.0785 -5.0785"], "supercell_matrix": [[-1, 1, 0], [-1, -1, -2], [-1, -2, -1]], "nearest_image_Å": 14.4}, "run_times": ["a rough start in PBEsol or PBEsol+U, an HSE06 relaxation, and the couplings in HSE06 and then in the three other methods, and in PBEsol on a mesh, in VASP (160 atoms): 24,783 s on 32 vCPUs (AMD EPYC)."]}